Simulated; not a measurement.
{"formula": "C3H11NO7P2Zn", "space_group": "P-1", "property": "orbital make-up of the electronic states", "method": {"name": "r²SCAN+rVV10, with Löwdin's projections of the states", "program": "our DFT code", "known_error": "In our tests on 61 crystals, our DFT code and VASP agreed within 0.05 eV on a centre and 1 point on a share nine times in ten, but another choice of orbitals often changes a share by 10 to 60% of itself, and typically moves a centre by 0.1 eV, or by 0.3 for an early metal's d and 0.7 for a metal's p."}, "notes": ["Our DFT code projects the states on free atoms' orbitals, made orthogonal by Löwdin's method, and our own script averages over energy, so counts and shares are approximate.", "A shell's centre is the mean energy of the middle 80% of its filled states, over all its element's atoms, and its marks are the means around their 10% and 90% points. Its count includes its share of the bonds, so a formally empty shell has one too.", "What a shell has below the lowest energy that is counted, as in the 2s bands of N, O and F, is left out, so its count can be short.", "In our tests against measurement (in arXiv:1505.05245 and arXiv:2007.11150), r²SCAN put the d states of Zn and Cd 1.6 to 3.2 eV too high.", "Energies are from the valence-band top, and states are counted down to −12 eV, or −17 for Zn 3d. A shell may have gaps between its marks, so its centre is a mean and needn't be a level. Weight in a distant band can pull a mark far out, and the centre too.", "The shares of the highest filled and the lowest empty state are means over any states that are degenerate with them. Those within 0.3 eV can differ, since a flatter band nearby can outweigh that state.", "The remaining notes are on the crystal's structure and ground state.", "The gap in r²SCAN+rVV10 is typically 20 to 30% too narrow, by our tests."], "caution": "Some of these results are doubtful; see the notes after them.", "structure": {"cell": {"a": 7.507, "b": 7.834, "c": 8.453, "alpha": 89.98, "beta": 64.74, "gamma": 82.3}, "sites": [["N", "2i", 0.1002, 0.2541, 0.2802], ["H", "2i", -0.0011, 0.3447, 0.0952], ["H", "2i", 0.0132, 0.0544, 0.1741], ["H", "2i", 0.0765, 0.2957, 0.4065], ["H", "2i", 0.1125, -0.0109, 0.3265], ["H", "2i", 0.1328, 0.8929, 0.5965], ["H", "2i", 0.1762, 0.6129, 0.6835], ["H", "2i", 0.2552, 0.7265, -0.0101], ["H", "2i", 0.3005, 0.627, 0.3381], ["H", "2i", 0.3364, 0.1416, 0.0468], ["H", "2i", 0.361, 0.3505, 0.1063], ["H", "2i", 0.4566, 0.4735, 0.3471], ["Zn", "2i", 0.4182, 0.2301, 0.6373], ["C", "2i", 0.0205, 0.6125, 0.7751], ["C", "2i", 0.0169, 0.0882, 0.2974], ["C", "2i", 0.3172, 0.2269, 0.1569], ["P", "2i", 0.0318, 0.609, 0.221], ["P", "2i", 0.4858, 0.1386, 0.2512], ["O", "2i", 0.0664, 0.6517, 0.3787], ["O", "2i", 0.142, 0.2797, 0.7936], ["O", "2i", 0.2231, 0.6084, 0.0476], ["O", "2i", 0.3102, 0.8783, 0.9002], ["O", "2i", 0.4257, 0.9688, 0.3311], ["O", "2i", 0.4417, 0.5954, 0.318], ["O", "2i", 0.4536, 0.273, 0.3984]], "relaxed_in": "r²SCAN+rVV10", "starting_structure": "a measured one from the Crystallography Open Database"}, "values": {"filled_shells": {"N 2p": {"electrons_per_atom": 3.0, "centre_eV": -6.12, "lower_mark_eV": -9.7, "upper_mark_eV": -2.6}, "H 1s": {"electrons_per_atom": 0.6, "centre_eV": -5.23, "lower_mark_eV": -9.5, "upper_mark_eV": -2.8}, "Zn 3d": {"electrons_per_atom": 9.9, "centre_eV": -3.73, "lower_mark_eV": -5.5, "upper_mark_eV": -1.6}, "C 2p": {"electrons_per_atom": 3.2, "centre_eV": -4.36, "lower_mark_eV": -7.5, "upper_mark_eV": -1.5}, "P 3p": {"electrons_per_atom": 1.3, "centre_eV": -4.83, "lower_mark_eV": -7.8, "upper_mark_eV": -2.4}, "O 2p": {"electrons_per_atom": 5.1, "centre_eV": -2.69, "lower_mark_eV": -6.7, "upper_mark_eV": -0.5}}, "shares_within_0.3_eV_of_the_valence_band_top_percent": {"O 2p": 90, "Zn 3d": 5, "C 2p": 2, "N 2p": 1, "the rest": 2}, "shares_within_0.3_eV_of_the_conduction_band_bottom_percent": {"H 1s": 21, "O 2p": 6, "P 3p": 3, "C 2p": 2, "N 2p": 1, "the rest": 68}, "shares_of_the_highest_filled_state_percent": {"O 2p": 90, "Zn 3d": 7, "C 2p": 1, "the rest": 1}, "shares_of_the_lowest_empty_state_percent": {"H 1s": 22, "O 2p": 4, "P 3p": 2, "C 2p": 2, "N 2p": 1, "the rest": 69}}, "ground_state": {"method": "r²SCAN+rVV10", "program": "our DFT code", "energy_above_hull_meV_per_atom": 112, "magnetic_order": "none"}, "notes_on_the_results": {"notes": ["The rest of the states lies in shells that aren't named, such as most elements' outer s, or in no orbital, as between the atoms. At the conduction-band bottom it is so large that the named shells are a poor description. Most metals' empty p shells aren't projected on, so their neighbours' counts and shares take in part of that weight."]}, "run_times": {"this_property": ["Our DFT code, r²SCAN+rVV10 single point with density of states (50 atoms, 4×4×4 k-mesh, 504-point k-mesh for the density of states): 2.2 min on 16 vCPUs (AMD EPYC)."]}}